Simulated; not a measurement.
{"formula": "Ag5CuF8", "space_group": "R3m", "property": "phonon spectrum", "method": {"name": "harmonic phonons by finite displacements in r²SCAN", "program": "Our DFT code for the forces and phonopy 4.13 for the interpolation, with our own scripts for the force constants and sums", "known_error": "In our tests of r²SCAN, 11 of 136 crystals with a measured structure had an imaginary mode, and in 7 crystals whose lowest mode was at 20i to 73i cm⁻¹, VASP's lay within 9 cm⁻¹ of it."}, "notes": ["The force constants are from frozen waves at 4 distinct wavevectors, on a superlattice that is at least 12 Å across.", "The electrons are smeared by 0.15 eV, which weakens any anomaly that comes from the Fermi surface.", "The zone's boundary is listed only where a wave doubles the cell.", "The k-points can move a metal's low modes far: in our tests a denser mesh raised one by half in one metal, and made a large imaginary one real in another.", "The spectrum is that of this magnetic state, and weak moments that the real metal lacks could hide an instability.", "The dispersion's lines are in the reciprocal axes of the conventional cell, and run from Γ up to the wave that doubles the primitive cell. A point with * is interpolated, which is least sure for the lowest branches, and can make a real mode imaginary.", "A negative frequency is an imaginary one.", "Wavevectors q are in the reciprocal axes of the conventional cell.", "The remaining notes are on the crystal's structure and ground state.", "Without a U, r²SCAN can turn an insulating oxide or halide with moments into a metal.", "r²SCAN can give a metal moments that are too large, or that the real one lacks, and can choose the wrong order."], "caution": "Some of these results are doubtful; see the notes after them.", "structure": {"cell": {"a": 6.462, "c": 17.648}, "sites": [["Ag", "3a", 0, 0, 0], ["Ag", "3a", 0, 0, 0.3401], ["Ag", "9b", 0.1505, 0.8495, 0.8165], ["Cu", "3a", 0, 0, 0.6032], ["F", "3a", 0, 0, 0.2184], ["F", "3a", 0, 0, 0.7069], ["F", "9b", 0.1669, 0.8331, 0.5746], ["F", "9b", 0.1726, 0.8274, 0.0832]], "relaxed_in": "r²SCAN", "starting_structure": "a calculated one from the Alexandria database"}, "values": {"has_imaginary_modes": true, "most_imaginary_frequency_cm-1": -111, "most_imaginary_at": "Γ", "highest_frequency_cm-1": 487, "optical_frequencies_at_gamma_cm-1": [-111, -111, -78, -78, -40, 32, 32, 37, 37, 58, 58, 64, 68, 79, 79, 85, 111, 111, 128, 153, 157, 157, 167, 167, 168, 189, 193, 195, 195, 200, 200, 259, 259, 292, 330, 330, 354, 380, 485], "frequencies_at_zone_boundary_cm-1": {"q = (0, 1/2, 1)": [-110, -70, -38, -28, -11, 20, 32, 42, 47, 51, 53, 54, 61, 75, 82, 86, 89, 95, 98, 114, 114, 123, 128, 130, 148, 153, 155, 166, 172, 190, 200, 205, 207, 212, 254, 259, 283, 328, 345, 360, 371, 486], "q = (1/2, 0, 1/2)": [-101, -57, -55, -40, -18, 9, 23, 25, 39, 41, 46, 57, 63, 74, 80, 83, 84, 92, 93, 101, 113, 126, 128, 134, 140, 145, 155, 163, 187, 190, 198, 201, 211, 216, 257, 259, 287, 329, 345, 358, 371, 485], "q = (0, 0, 3/2)": [-96, -96, -41, -41, -33, -21, -21, 31, 31, 56, 56, 61, 68, 68, 74, 75, 87, 87, 102, 105, 105, 114, 136, 136, 151, 160, 160, 167, 186, 189, 189, 193, 215, 215, 255, 255, 280, 329, 329, 363, 378, 487]}, "dispersion_cm-1": {"(ζ, 0, 0)": {"ζ = 0": [-111, -111, -78, -78, -40, 0, 0, 0, 32, 32, 37, 37, 58, 58, 64, 68, 79, 79, 85, 111, 111, 128, 153, 157, 157, 167, 167, 168, 189, 193, 195, 195, 200, 200, 259, 259, 292, 330, 330, 354, 380, 485], "ζ = 3/4*": [-98, -80, -46, -42, -37, 14, 20, 37, 38, 47, 51, 55, 64, 67, 71, 74, 81, 89, 99, 112, 112, 126, 133, 139, 145, 146, 158, 168, 178, 189, 200, 200, 210, 211, 256, 256, 284, 329, 336, 360, 376, 486], "ζ = 3/2": [-110, -70, -38, -28, -11, 20, 32, 42, 47, 51, 53, 54, 61, 75, 82, 86, 89, 95, 98, 114, 114, 123, 128, 130, 148, 153, 155, 166, 172, 190, 200, 205, 207, 212, 254, 259, 283, 328, 345, 360, 371, 486]}, "(ζ, ζ, 0)": {"ζ = 0": [-111, -111, -78, -78, -40, 0, 0, 0, 32, 32, 37, 37, 58, 58, 64, 68, 79, 79, 85, 111, 111, 128, 153, 157, 157, 167, 167, 168, 189, 193, 195, 195, 200, 200, 259, 259, 292, 330, 330, 354, 380, 485], "ζ = 1/3*": [-78, -71, -58, -35, 5, 21, 33, 34, 40, 44, 47, 51, 53, 70, 75, 81, 90, 94, 104, 117, 118, 122, 132, 133, 140, 144, 156, 164, 166, 197, 200, 203, 207, 215, 256, 260, 285, 327, 350, 359, 370, 486], "ζ = 1/2": [-110, -70, -38, -28, -11, 20, 32, 42, 47, 51, 53, 54, 61, 75, 82, 86, 89, 95, 98, 114, 114, 123, 128, 130, 148, 153, 155, 166, 172, 190, 200, 205, 207, 212, 254, 259, 283, 328, 345, 360, 371, 486]}, "(0, 0, ζ)": {"ζ = 0": [-111, -111, -78, -78, -40, 0, 0, 0, 32, 32, 37, 37, 58, 58, 64, 68, 79, 79, 85, 111, 111, 128, 153, 157, 157, 167, 167, 168, 189, 193, 195, 195, 200, 200, 259, 259, 292, 330, 330, 354, 380, 485], "ζ = 3/4*": [-105, -105, -56, -56, -36, 10, 10, 29, 29, 41, 41, 46, 63, 63, 71, 73, 81, 81, 82, 106, 106, 138, 140, 151, 151, 162, 162, 168, 189, 189, 189, 193, 209, 209, 257, 257, 286, 329, 329, 359, 379, 486], "ζ = 3/2": [-96, -96, -41, -41, -33, -21, -21, 31, 31, 56, 56, 61, 68, 68, 74, 75, 87, 87, 102, 105, 105, 114, 136, 136, 151, 160, 160, 167, 186, 189, 189, 193, 215, 215, 255, 255, 280, 329, 329, 363, 378, 487]}}, "density_of_states": {"bin_width_cm-1": 25, "percent_of_modes": [3, 11, 9, 9, 7, 9, 7, 6, 7, 0, 5, 2, 0, 5, 4, 1, 0, 0, 0, 2], "percent_imaginary": 12.2}, "mean_frequency_cm-1": null, "zero_point_energy_meV_per_atom": null, "vibrational_entropy_J_per_K_mol_atoms": null, "isochoric_heat_capacity_J_per_K_mol_atoms": null}, "ground_state": {"method": "r²SCAN", "program": "our DFT code", "energy_above_hull_meV_per_atom": 135, "magnetic_order": "antiferromagnetic"}, "notes_on_the_results": {"notes": ["The imaginary modes weren't calculated again with more k-points, although too few can make one where the bands are steep.", "There are imaginary modes at 4 of the 4 wavevectors that were calculated. The lowest calculated mode is 111i cm⁻¹ at Γ. It has 91% of its kinetic energy on F, and moves the atoms mostly perpendicular to c. F moves furthest. So in r²SCAN the crystal would distort at 0 K, but that functional can invent such a mode in a magnetic metal. In our test it gave a stable ferromagnet (hcp Co) a mode of about 250i cm⁻¹ in two codes, where PBEsol has a real one at 266 cm⁻¹. But 12% of the modes in its spectrum are imaginary, against 1% in that test.", "The sums over the modes don't count as values, since they need every mode to be real. With every imaginary mode, which is 12.2% of all, taken as a real one of the same size, the sums over the zone give a mean frequency of 148 cm⁻¹, a zero-point energy of 27.5 meV per atom, and at 298 K an entropy of 41.9 and a heat capacity of 23.5 J/(K·mol of atoms). The lowest gap in the spectrum runs from 216 to 254 cm⁻¹.", "It's calculated as a metal, without LO–TO splitting, so if the real crystal has a gap, the top of each band of modes may be too low.", "The forces are those of its calculated antiferromagnetic order at 0 K.", "The remaining notes are on the crystal's structure and ground state.", "The crystal's relaxation began in space group F-43m with 14 atoms in the primitive cell, and didn't keep that symmetry.", "Another structure of this formula, one from Alexandria in space group I-4, lies 111 meV per atom below the crystal.", "Against the structure on which the magnetic orders were first compared, the lowest one's relaxation strains the crystal by up to 6.6% and shifts atoms by up to 0.35 Å.", "The Cu ions lie on a symmetry axis and, by a rough count from the net moment, may have their d level partly filled. Uniform strains that split it led to no clearly lower state, but no run started from a Jahn–Teller distortion that alternates from ion to ion. So r²SCAN could have missed a gap that needs such a distortion, or an order of the orbitals or charges."]}, "run_times": {"this_property": ["Our DFT code, r²SCAN single point, 84 runs (spin-polarised): from 47 s (28 atoms, 108 k-points) to 6.5 min (56 atoms, 54 k-points) on 16 vCPUs (Intel Xeon), summing to 4.7 h.", "phonopy, phonon spectrum and thermal properties from given force constants (14 atoms): 2 s on 4 vCPUs (AMD EPYC).", "phonopy, phonon density of states from given force constants (14 atoms): 2 s on 4 vCPUs (AMD EPYC).", "phonopy, phonon dispersion from given force constants (14 atoms): 1 s on 4 vCPUs (AMD EPYC).", "Together these used 75 vCPU-hours."]}}